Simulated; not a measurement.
{"formula": "Ca3Ga3TaSi2O14", "space_group": "P321", "property": "the elastic constants, and the bulk, shear and Young's moduli, in a hybrid", "method": {"name": "small strains in a hybrid, starting from the crystal as relaxed in r²SCAN0", "program": "dft", "run_in": "r²SCAN0", "as_run": ["The DFT code strained the relaxed crystal in r²SCAN0. Its stresses are corrected for a coarse k-mesh by runs of r²SCAN."], "in_general": "The crystal is strained slightly along each independent direction, in the hybrid that relaxed it and its own magnetic order. Each cell's atoms are relaxed on a coarse k-mesh, and r²SCAN's change of stress on a fine one corrects for that, except in a magnetic or correlated insulator, or where a strain nearly closes r²SCAN's gap. The moduli are Hill's means at 0 K. The DFT code relaxes the crystal and each strained cell's atoms, and gives the stresses. Our own scripts combine them and fit the constants."}, "notes": ["The DFT code strained the relaxed crystal in r²SCAN0. Its stresses are corrected for a coarse k-mesh by runs of r²SCAN."], "values": {"bulk_modulus_in_GPa": 118, "shear_modulus_in_GPa": 44, "Young's_modulus_in_GPa": 117}, "structure": {"cell": {"a": 8.069, "c": 4.956}, "sites": [["Ca", "3e", 0.4235, 0, 0], ["Ga", "3f", 0.7447, 0, 0.5], ["Ta", "1a", 0, 0, 0], ["Si", "2d", "1/3", "2/3", 0.5512], ["O", "2d", "1/3", "2/3", 0.231], ["O", "6g", 0.085, 0.2245, 0.2364], ["O", "6g", 0.1556, 0.6792, 0.6885]], "relaxed_in": "r²SCAN0", "starting_structure": "a measured one from the Crystallography Open Database"}, "notes_on_the_results": {"notes": ["Elastic constants in GPa (atoms relaxed under strains of about 1%, x along a and y in the plane of a and b): C₁₁ = 168, C₁₂ = 80.2, C₁₃ = 83.6, C₃₃ = 242, C₄₄ = 35.9, C₁₄ = −0.9.", "A polycrystal, by Hill's mean: bulk modulus 118 GPa, shear modulus 44.0 GPa, Young's modulus 117 GPa, Poisson's ratio 0.33.", "Held at the hybrid's lattice and not its own, and with its atoms relaxed, r²SCAN gives a bulk modulus of 119 GPa and a shear modulus of 43.3 GPa."]}, "run_times": {"this_calculation": ["r²SCAN relaxation in a fixed cell for the elastic constants, 5 runs (23 atoms, 72 k-points, 6 steps): 20 to 21 s each on 16 vCPUs, summing to 1.7 min.", "r²SCAN0 relaxation in a fixed cell for the elastic constants, 4 runs (23 atoms, 16 k-points): from 29 s to 56 s (both of those: 5 steps) on 16 vCPUs (AMD EPYC), summing to 2.8 min.", "r²SCAN single point for the elastic constants, 8 runs (23 atoms): from 13 s (16 k-points) to 34 s (72 k-points) on 4 vCPUs (Intel Xeon), summing to 3.1 min.", "Together these used 84 vCPU-minutes."]}}